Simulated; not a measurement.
{"material": "amorphous SiO₂/largely crystalline HfO₂ with an oxide layer of 75% Ce and 25% Eu", "family": "dipole layers between amorphous silica and largely crystalline hafnia", "design": {"dopant": "Eu", "codopant": "Ce", "share": 75}, "added_cations_1e14_per_cm2": {"Ce": 5.44, "Eu": 1.81}, "method": "Learned potentials made this structure. NEP89 quenched the two films, and PET-MAD relaxed them, and then, with every mass set to 25 u, melted the middle of the stack at 5000 K, held it at 3200 K for 4.5 ps, cooled it to 1400 K in 9 ps and then to 100 K, and relaxed it. r²SCAN in VASP at 420 eV (PAW, Γ point, dipole correction) then relaxed it for up to 12 steps, towards 0.12 eV/Å. Atoms tagged 0 stayed where the potentials put them, and those tagged 2 moved as one body. A threshold shift is the vacuum step of a blank, which is the same stack with a layer of HfO₂, less this stack's. The learned potential is poor for open 4f shells, so it melted Y in place of Eu, and only the DFT relaxation tells the two apart. There Eu is trivalent, with its 4f electrons held in the core, so their levels are left out of the gap. Our DFT code has no PAW file of Eu, Gd or Yb with 4f in the core, so VASP calculated these cells. The undoped ones are our DFT code's.", "check_against_measurements": "This method missed its check: for six elements, differences between mean shifts were 0.32 V off, where 0.25 was allowed and predicting no change gives 0.44. That supports a large change's direction, and not its size. The other quantities are unchecked. No measured shift was compared for Ce. No measured shift was compared for Eu.", "limits": "There is no silicon channel, gate metal or fixed charge, and the layer was put at the interface by hand. The potentials have no explicit long-range electrostatics. PET-MAD's energies favour large dipoles more than r²SCAN's do, so it probably exaggerates differences between layers. The slab's free faces can set its gap. The melt's height is fixed by an assumed volume for each oxide, which the added thickness mostly repeats.", "note": "This is one small glass. Its step scatters from glass to glass by 0.6 to 1.2 V, depending on the layer, so only the mean of many is a prediction. A state's shares are of its weight inside VASP's PAW spheres, and another division would give other shares.", "zero_of_the_shifts": "The blank only adds HfO₂ to HfO₂, which should shift nothing, yet its vacuum step lies 0.26 ± 0.05 V from that of the stack with no layer, for an unknown cause. So the zero of these shifts is unsure by about that much, and those from the blank were mostly more negative than the measured ones.", "threshold_shift_of_all_cells_V": {"mean": -0.483, "standard_error": 0.062, "cells": 123, "mean_from_the_stack_with_no_layer": -0.203}, "r2SCAN": {"vacuum_step_hafnia_less_silica_eV": -1.726, "slab_gap_eV": 1.425, "highest_filled_state_shares": {"O": 0.83, "Si": 0.0, "Hf": 0.07, "Eu": 0.09, "Ce": 0.0}, "lowest_empty_state_shares": {"O": 0.01, "Si": 0.0, "Hf": 0.0, "Eu": 0.0, "Ce": 0.99}, "threshold_shift_V": 0.086, "largest_force_left_eV_per_angstrom": 0.217, "dopants": {"Ce": {"effective_coordination_number": 4.35, "oxygen_bond_angstrom": 2.194, "share_of_its_oxygens_on_Si": 0.47, "share_of_its_oxygens_on_Hf": 0.26}, "Eu": {"effective_coordination_number": 5.24, "oxygen_bond_angstrom": 2.292, "share_of_its_oxygens_on_Si": 0.3, "share_of_its_oxygens_on_Hf": 0.9}}, "Si_O_Si_bridges": 40, "oxygens_on_one_Si": 16, "O_O_bonds": 0}, "HSE06_on_that_structure": {"slab_gap_eV": 2.899}, "structure_from_the_learned_potentials": {"cell_angstrom": [10.5, 10.5, 29.0], "elements": "O O Si O Si O Si O O O O Si O Si O O Si O O O O O O Si O O O O Si O O O Si Si Si O O Si O O Si O Si O O Si Si O O Si O Si Si O Si Si O O O O O O O O O O O Si O O Si Si O O Hf Hf O O O Hf Hf O O O O Hf Hf O Hf O Hf Hf O O O O O O O Hf Hf O O O O O O O O O Hf Hf O O O Hf Hf O O Hf O Hf O O O O Hf O Hf Hf O Hf Hf O O O O O Hf O Hf O O O Eu O O Ce O Ce O O O Eu O Ce Ce O O O O Ce O O O O Ce", "tags": "00001100111011010101000000110000100001011011001110101111010001100100101011122122111212212221211121221111211112211212122221222111222112221212122111111111111111111111111", "positions_angstrom": [[2.664, 7.051, 7.229], [5.564, 3.476, 7.7], [6.219, 0.589, 6.73], [2.446, 10.055, 8.64], [4.483, 4.199, 11.624], [6.954, 9.607, 9.854], [6.163, 3.412, 6.2], [1.375, 8.033, 5.196], [5.165, 8.381, 11.34], [2.928, 7.395, 12.136], [9.508, 9.0, 11.139], [8.824, 4.387, 7.018], [5.004, 5.732, 11.637], [5.187, 1.511, 11.688], [7.292, 1.156, 7.842], [8.55, 9.796, 14.596], [5.41, 6.345, 5.706], [3.862, 7.038, 9.61], [6.736, 7.254, 5.397], [7.415, 8.365, 12.408], [0.376, 8.959, 7.447], [8.032, 5.595, 7.698], [9.531, 3.603, 8.258], [0.558, 3.048, 8.28], [3.46, 4.846, 8.278], [6.916, 9.828, 5.996], [7.092, 7.022, 10.037], [5.856, 1.437, 10.173], [0.179, 8.973, 5.849], [4.008, 6.889, 5.012], [3.392, 2.081, 8.3], [5.607, 4.732, 5.382], [6.081, 9.858, 19.326], [7.649, 8.38, 6.188], [3.836, 6.4, 8.156], [9.908, 4.815, 5.877], [5.872, 1.86, 5.733], [1.843, 1.51, 15.66], [5.21, 6.528, 7.305], [1.169, 8.224, 9.91], [9.749, 0.12, 10.776], [7.77, 8.082, 7.798], [4.19, 7.09, 11.196], [9.56, 6.877, 9.378], [9.162, 8.438, 5.55], [3.307, 0.58, 7.678], [8.076, 6.836, 8.748], [0.034, 0.023, 9.394], [0.171, 0.679, 11.952], [0.934, 4.253, 5.772], [7.191, 5.376, 18.467], [4.21, 3.451, 8.564], [7.138, 0.701, 9.503], [5.351, 3.029, 12.35], [1.02, 9.416, 8.818], [6.743, 8.382, 10.908], [0.987, 2.714, 5.15], [4.45, 3.593, 10.136], [1.383, 4.032, 7.301], [1.86, 5.415, 5.138], [4.829, 0.07, 7.426], [1.062, 2.956, 9.811], [8.466, 1.038, 10.394], [2.594, 0.757, 6.223], [7.766, 3.491, 6.218], [3.604, 1.056, 11.742], [0.278, 0.039, 5.342], [2.464, 6.873, 5.609], [10.466, 6.76, 11.889], [0.528, 1.597, 7.532], [10.313, 7.642, 10.577], [1.073, 1.298, 6.002], [4.727, 1.836, 18.69], [2.23, 10.466, 19.932], [8.616, 5.057, 19.853], [2.286, 8.745, 23.567], [0.815, 8.748, 22.174], [9.824, 4.946, 18.219], [8.786, 8.756, 21.966], [2.288, 1.743, 23.567], [8.777, 8.987, 19.718], [1.904, 5.218, 18.018], [9.675, 7.223, 17.135], [1.14, 10.496, 23.988], [9.988, 0.1, 20.319], [2.287, 5.241, 23.565], [10.203, 3.494, 22.452], [5.816, 10.032, 17.756], [7.54, 5.246, 23.551], [3.585, 6.994, 23.937], [4.95, 6.995, 22.461], [0.644, 0.118, 18.376], [3.583, 10.494, 23.942], [0.656, 0.586, 16.33], [9.617, 7.018, 20.038], [1.108, 8.51, 13.836], [8.786, 1.745, 21.969], [6.639, 0.937, 15.441], [0.818, 5.244, 22.168], [4.947, 10.495, 22.464], [3.354, 5.346, 19.88], [8.644, 3.593, 15.976], [6.856, 8.363, 19.366], [1.942, 6.827, 20.108], [3.532, 8.749, 21.981], [7.271, 2.031, 18.016], [2.811, 5.761, 14.864], [4.724, 3.685, 20.344], [5.251, 3.272, 16.631], [6.062, 8.746, 22.168], [4.951, 3.494, 22.461], [8.521, 1.782, 19.763], [4.53, 5.189, 18.184], [6.064, 1.743, 22.175], [7.409, 3.435, 20.143], [10.205, 6.996, 22.45], [3.053, 8.564, 19.812], [8.837, 6.998, 23.919], [6.394, 10.493, 23.986], [7.539, 8.747, 23.553], [8.79, 5.247, 21.966], [8.608, 5.759, 16.286], [1.14, 3.495, 23.988], [8.835, 10.498, 23.93], [3.536, 1.742, 21.981], [4.785, 10.142, 20.266], [0.565, 6.779, 18.441], [9.184, 9.936, 18.057], [7.541, 1.744, 23.557], [10.202, 10.498, 22.454], [3.584, 3.491, 23.937], [5.176, 1.24, 16.782], [3.207, 1.753, 19.914], [6.064, 5.246, 22.167], [6.395, 3.499, 23.982], [1.142, 6.993, 23.983], [4.587, 6.944, 20.367], [8.834, 3.497, 23.922], [0.809, 3.476, 18.545], [3.536, 5.241, 21.981], [5.917, 3.626, 18.628], [0.818, 1.746, 22.172], [6.396, 6.997, 23.981], [1.172, 8.678, 18.501], [3.349, 4.411, 16.381], [3.855, 8.14, 18.125], [9.578, 6.266, 14.597], [1.546, 5.834, 13.33], [4.265, 9.392, 14.254], [1.492, 2.506, 11.925], [9.873, 1.975, 18.244], [1.614, 3.076, 16.17], [3.348, 1.048, 16.128], [5.724, 7.119, 17.869], [6.08, 0.51, 12.597], [6.411, 9.645, 14.108], [2.666, 9.728, 13.072], [6.944, 6.758, 16.067], [7.347, 0.123, 20.057], [2.978, 4.255, 12.225], [1.889, 1.786, 18.377], [8.655, 1.61, 16.237], [2.165, 3.577, 20.063], [0.542, 3.913, 13.001], [1.867, 1.278, 14.041], [9.978, 3.485, 20.289], [9.492, 8.174, 13.656]]}, "structure_after_r2SCAN": {"cell_angstrom": [10.5, 10.5, 29.0], "elements": "O O Si O Si O Si O O O O Si O Si O O Si O O O O O O Si O O O O Si O O O Si Si Si O O Si O O Si O Si O O Si Si O O Si O Si Si O Si Si O O O O O O O O O O O Si O O Si Si O O Hf Hf O O O Hf Hf O O O O Hf Hf O Hf O Hf Hf O O O O O O O Hf Hf O O O O O O O O O Hf Hf O O O Hf Hf O O Hf O Hf O O O O Hf O Hf Hf O Hf Hf O O O O O Hf O Hf O O O Eu O O Ce O Ce O O O Eu O Ce Ce O O O O Ce O O O O Ce", "tags": "00001100111011010101000000110000100001011011001110101111010001100100101011122122111212212221211121221111211112211212122221222111222112221212122111111111111111111111111", "positions_angstrom": [[2.664, 7.051, 7.229], [5.564, 3.476, 7.7], [6.219, 0.589, 6.73], [2.446, 10.055, 8.64], [4.453, 4.153, 11.641], [6.898, 9.608, 9.858], [6.163, 3.412, 6.2], [1.375, 8.033, 5.196], [5.175, 8.332, 11.402], [2.918, 7.403, 12.134], [9.454, 9.0, 11.065], [8.824, 4.387, 7.018], [4.973, 5.689, 11.683], [5.165, 1.453, 11.649], [7.292, 1.156, 7.842], [8.589, 9.891, 14.56], [5.41, 6.345, 5.706], [3.89, 7.025, 9.621], [6.736, 7.254, 5.397], [7.44, 8.397, 12.426], [0.376, 8.959, 7.447], [8.032, 5.595, 7.698], [9.531, 3.603, 8.258], [0.558, 3.048, 8.28], [3.46, 4.846, 8.278], [6.916, 9.828, 5.996], [7.094, 7.03, 10.052], [5.829, 1.445, 10.135], [0.179, 8.973, 5.849], [4.008, 6.889, 5.012], [3.392, 2.081, 8.3], [5.607, 4.732, 5.382], [6.039, 10.104, 18.976], [7.649, 8.38, 6.188], [3.836, 6.4, 8.156], [9.908, 4.815, 5.877], [5.872, 1.86, 5.733], [1.802, 1.728, 15.473], [5.21, 6.528, 7.305], [1.161, 8.223, 9.893], [9.715, 0.122, 10.772], [7.77, 8.082, 7.798], [4.189, 7.054, 11.213], [9.554, 6.852, 9.369], [9.162, 8.438, 5.55], [3.307, 0.58, 7.678], [8.063, 6.83, 8.747], [0.085, 0.059, 9.44], [0.062, 0.67, 12.007], [0.934, 4.253, 5.772], [7.206, 5.599, 18.156], [4.21, 3.451, 8.564], [7.112, 0.696, 9.486], [5.312, 2.958, 12.348], [1.017, 9.428, 8.814], [6.745, 8.388, 10.927], [0.987, 2.714, 5.15], [4.421, 3.587, 10.143], [1.383, 4.032, 7.301], [1.86, 5.415, 5.138], [4.829, 0.07, 7.426], [1.082, 2.956, 9.788], [8.436, 1.031, 10.375], [2.594, 0.757, 6.223], [7.766, 3.491, 6.218], [3.583, 0.99, 11.683], [0.278, 0.039, 5.342], [2.464, 6.873, 5.609], [10.463, 6.822, 11.884], [0.528, 1.597, 7.532], [10.294, 7.655, 10.546], [1.073, 1.298, 6.002], [4.676, 2.139, 18.306], [2.213, 10.677, 19.674], [8.607, 5.271, 19.554], [2.261, 8.949, 23.252], [0.79, 8.952, 21.858], [9.805, 5.167, 17.925], [8.761, 8.96, 21.651], [2.263, 1.947, 23.251], [8.703, 9.182, 19.443], [1.885, 5.353, 17.775], [9.957, 7.352, 16.597], [1.115, 10.7, 23.672], [9.936, 0.296, 20.026], [2.262, 5.445, 23.249], [10.179, 3.698, 22.136], [5.817, 10.344, 17.402], [7.516, 5.45, 23.236], [3.56, 7.198, 23.621], [4.925, 7.199, 22.146], [0.667, 0.269, 18.17], [3.559, 10.698, 23.626], [0.814, 0.622, 16.151], [9.567, 7.23, 19.673], [1.131, 8.584, 13.797], [8.762, 1.949, 21.654], [6.747, 1.181, 15.14], [0.794, 5.448, 21.853], [4.923, 10.699, 22.148], [3.316, 5.511, 19.592], [8.665, 3.794, 15.758], [6.788, 8.603, 19.028], [1.936, 7.003, 19.801], [3.507, 8.953, 21.665], [7.281, 2.203, 17.737], [2.781, 5.811, 14.764], [4.698, 3.858, 20.064], [5.507, 3.566, 16.351], [6.037, 8.95, 21.852], [4.926, 3.698, 22.145], [8.497, 1.986, 19.48], [4.517, 5.346, 17.918], [6.039, 1.947, 21.859], [7.403, 3.655, 19.847], [10.18, 7.199, 22.134], [3.024, 8.756, 19.528], [8.812, 7.202, 23.604], [6.369, 10.697, 23.67], [7.514, 8.95, 23.237], [8.765, 5.451, 21.65], [8.677, 5.898, 16.057], [1.115, 3.699, 23.672], [8.81, 10.702, 23.614], [3.511, 1.946, 21.665], [4.763, 10.422, 19.939], [0.596, 6.964, 18.128], [9.238, 9.986, 17.772], [7.517, 1.948, 23.241], [10.177, 10.702, 22.138], [3.559, 3.695, 23.621], [5.291, 1.585, 16.446], [3.215, 1.958, 19.603], [6.039, 5.45, 21.851], [6.37, 3.703, 23.666], [1.118, 7.196, 23.667], [4.554, 7.129, 20.052], [8.81, 3.701, 23.607], [0.771, 3.64, 18.257], [3.511, 5.445, 21.665], [5.937, 3.85, 18.376], [0.793, 1.95, 21.856], [6.371, 7.201, 23.665], [1.217, 8.849, 18.263], [3.347, 4.342, 16.164], [3.891, 8.481, 17.852], [9.635, 6.178, 14.334], [1.449, 5.744, 13.239], [4.311, 9.558, 14.412], [1.492, 2.421, 11.841], [9.864, 2.095, 17.977], [1.297, 3.235, 15.937], [3.422, 1.803, 15.822], [5.684, 7.302, 17.512], [6.041, 0.411, 12.517], [6.462, 9.645, 14.131], [2.738, 9.673, 13.087], [7.16, 7.143, 15.729], [7.322, 0.34, 19.725], [2.95, 4.185, 12.246], [1.892, 1.981, 18.093], [8.71, 1.798, 15.944], [2.14, 3.744, 19.775], [0.489, 3.868, 12.883], [1.869, 1.33, 13.894], [9.948, 3.694, 19.978], [9.515, 8.212, 13.682]]}, "run_times": ["melt and quench of 2 cells with the learned potential PET-MAD, 64 runs (167 atoms): 2,068 to 5,262 s each on 4 vCPUs (AMD EPYC, Intel Xeon).", "r²SCAN relaxation in VASP, 128 runs (167 atoms): 1,281 to 13,931 s each on 16 vCPUs (AMD EPYC, Intel Xeon).", "HSE06 single point in VASP, 4 runs (167 atoms): 1,666 to 3,541 s each on 16 vCPUs (AMD EPYC, Intel Xeon)."]}